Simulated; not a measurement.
{"formula": "Bi2WO6", "space_group": "C2/m", "property": "band gap", "method": {"name": "HSE06, without phonons or spin–orbit coupling, but for the values that name the coupling", "program": "dft", "known_error": "In our tests on 25 oxides of early transition metals to which it gave 2 to 4 eV, HSE06 missed the measured gap, mostly an edge of absorption, by 0.4 eV on average, and was usually too wide."}, "notes": ["HSE06's band edges were sought on its k-mesh, at points where the ground state's bands lie at or near their edges, and where its own levels pointed to a narrower gap. So a place that symmetry doesn't fix is usually taken from those bands, and is only rough.", "The change that spin–orbit coupling makes to the gap is from HSE06 made self-consistent with it.", "Coordinates of k are in the reciprocal axes of the conventional cell.", "The remaining notes are on the crystal's structure and ground state.", "A real form can lie above another if it is made at high pressure or temperature. DFT can also misrank two forms, as r²SCAN puts rutile above anatase, and hcp Co above bcc."], "caution": "The crystal's structure or ground state is in some doubt; see the notes after the results.", "values": {"band_gap_eV": 3.2, "gap_type": "indirect", "valence_top_at": "near k = (0.08, 0.47, 0)", "conduction_bottom_at": "zone-boundary point k = (0, 0, 0.5)", "least_direct_gap_eV": 3.39, "least_direct_gap_at": "zone-boundary point k = (0, 0, 0.5)", "band_gap_with_spin_orbit_eV": 3.04, "least_direct_gap_with_spin_orbit_eV": 3.3}, "structure": {"cell": {"a": 16.207, "b": 3.809, "c": 8.246, "beta": 102.11}, "sites": [["Bi", "4i", 0.167, 0, 0.0697], ["Bi", "4i", 0.1799, 0, 0.6035], ["W", "4i", 0.4967, 0, 0.2961], ["O", "4i", 0.0062, 0, 0.6852], ["O", "4i", 0.2318, 0, 0.3647], ["O", "4i", 0.2526, 0, 0.8819], ["O", "4i", 0.3917, 0, 0.1614], ["O", "4i", 0.422, 0, 0.4898], ["O", "4i", 0.4288, 0, 0.8328]], "relaxed_in": "r²SCAN", "starting_structure": "a calculated one from the Materials Project"}, "ground_state": {"method": "r²SCAN", "program": "dft", "energy_above_hull_meV_per_atom": 22, "band_gap_eV": 2.4, "band_gap_with_spin_orbit_eV": 2.29, "magnetic_order": "none"}, "notes_on_the_results": {"notes": ["The remaining notes are on the crystal's structure and ground state.", "The crystal lies 22 meV per atom above another structure of this formula, a measured one (COD 2108252) in space group Pca2_1."]}, "run_times": {"this_property": ["HSE06 single point with band energies, 2 runs (18 atoms): 62 s (36 k-points, bands at 2 k-points) and 63 s (25 k-points, bands at 4 k-points) on 16 vCPUs.", "HSE06+SOC single point with band energies (18 atoms, 25 k-points, bands at 4 k-points): 5.3 min on 32 vCPUs (AMD EPYC).", "Together these used 3.4 vCPU-hours."]}}